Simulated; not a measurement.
{"formula": "Ca2SiO4", "space_group": "Pnma", "property": "point defect", "of": {"defect": "V on Ca's site", "site": ["Ca", "4c", 0.2193, 0.25, 0.4903]}, "method": {"name": "r²SCAN supercell at one k-point, searched from several starting structures in PBEsol, corrected for its size, and set against HSE06's band edges", "program": "VASP 6.6.1, with our DFT code for the band edges and the permittivity, and pydefect 0.10.1 for the correction", "known_error": "Twenty-nine levels of Ti to Cu, nearly all in tetrahedral semiconductors, were 0.2 eV from measured ones on average, but both in gaps of over 3.5 eV were 0.8 too high; formation energies were 0.5 eV off for Schottky and Frenkel pairs, nearly all in halides, and a like calculation of neutral oxygen vacancies was 0.8 eV off."}, "notes": ["Only the nearest neighbours are listed, so longer bonds may be left out. An element's sites are numbered in the order in which the structure lists them.", "The remaining notes are on the crystal's structure and ground state.", "The gap in r²SCAN is typically 20 to 30% too narrow, by our tests."], "caution": "Some of these results are doubtful; see the notes after them.", "values": {"stable_charges": null, "transition_levels": null, "formation_energy_with_fermi_level_at_valence_band_top_eV": null, "formation_energy_with_fermi_level_in_mid_gap_eV": null}, "structure": {"cell": {"a": 11.206, "b": 6.748, "c": 5.075}, "sites": [["Ca", "4a", 0, 0, 0], ["Ca", "4c", 0.2193, 0.25, 0.4903], ["Si", "4c", 0.4036, 0.25, 0.9272], ["O", "4c", 0.0391, 0.25, 0.7028], ["O", "4c", 0.4073, 0.25, 0.2475], ["O", "8d", 0.1623, 0.5555, 0.297]], "relaxed_in": "r²SCAN", "starting_structure": "a measured one from the Crystallography Open Database"}, "ground_state": {"method": "r²SCAN", "program": "our DFT code", "energy_above_hull_meV_per_atom": 0, "magnetic_order": "none"}, "notes_on_the_results": {"notes": ["Charges from +3 to −1 were calculated, in a supercell of 112 atoms whose images lie 12.2 Å apart. There, at one mean-value k-point, away from Γ, VASP relaxed 76 defect structures with PBEsol, and then, with r²SCAN, the best at each charge that the defect held. A relaxation stops, often at its first step in the second functional, once it is predicted to gain under 4 meV more in the first or 8 meV in the second, and that gain is counted. One that runs out of steps may have up to 50 meV left. The size correction (after Kumagai and Oba) uses a static permittivity of 7.2 to 8.1 by axis. Each of two sites of Ca had its own search through the charges. The numbers here are for the site Ca2, on which the defect costs least in PBEsol at a charge of +3.", "The band edges are HSE06's, by our DFT code, 5.9 eV apart. Aligned by the mean electrostatic potential, HSE06's valence-band top lies 0.79 eV below r²SCAN's, and its conduction-band bottom 0.34 eV above r²SCAN's, whose gap is 4.80 eV with the supercell's settings. Unless it is said below, a deep level stays put while those edges move, so its depth changes by that edge's shift.", "The defect's levels aren't settled, since at a charge of −1 a run didn't finish or didn't settle.", "The study goes on without counting those runs of the defect, so none of the numbers below is settled. That leaves no calculated state at a charge of −1, though one there may be stable. It may lie far lower, so any formation energy below may be far too high, and any charge beyond those that were calculated is a guess. As the Fermi level rises through the gap, the defect's charge goes from +3 to +2, then +1, then 0. (+3/+2) lies 0.51 eV above the valence-band top and 5.42 eV below the conduction-band bottom. (+2/+1) lies 1.80 eV above the valence-band top and 4.13 eV below the conduction-band bottom. (+1/0) lies 3.37 eV above the valence-band top and 2.56 eV below the conduction-band bottom.", "At a charge of +3, it has 6 O at 1.89 to 2.02 Å, where Ca had 6 O at 2.29 to 2.44 Å. At a charge of +2, with one unpaired electron and 91% of the atoms' spin on one V, it has 6 O at 1.93 to 2.16 Å, where Ca had 6 O at 2.29 to 2.44 Å. At a charge of +1, with two unpaired electrons and 96% of the atoms' spin on one V, it has 6 O at 2.08 to 2.24 Å, where Ca had 6 O at 2.29 to 2.44 Å. At a charge of 0, with three unpaired electrons and 99% of the atoms' spin on one V, it has 6 O at 2.18 to 2.28 Å, where Ca had 6 O at 2.29 to 2.44 Å.", "Formation energy, not settled: 0.68 eV with the Fermi level in mid-gap (−4.59 eV at the valence-band top and 1.09 eV at the conduction-band bottom), under the conditions of growth that favour the defect most, with chemical potentials, counted from the elements at 0 K, of −0.30 eV for V and −2.53 eV for Ca, in equilibrium with solid V₅O₆ from our own calculations, solid V₅Si₃ from the Materials Project and solid Ca₃V₂Si₃O₁₂ from the Materials Project. Where the energy is below zero, the defect would form until it had moved the Fermi level.", "At a charge of 0 the defect can capture a hole from the valence-band top, which frees 3.37 eV. Its luminescence isn't settled, since its levels aren't, so these numbers are only for information. The atoms then move, by 2.5 amu^½ Å in mass-weighted distance, and give 1.28 eV to phonons, so the emission peaks at 2.09 eV. Of that relaxation, 0.38 eV is the correction for the cell's size, mostly for the ions' polarisation beyond it. The motion and its forces are only those within the cell. By the forces that set off that motion, the phonons' mean energy is 65 meV, and so the Huang–Rhys factor is 20. That makes the band 0.68 eV wide at half its height in the cold, and 0.74 eV at 300 K. The two states' parabolas cross 0.86 eV up, which is the classical barrier to capture without light. Any error in HSE06's gap passes into these energies.", "At a charge of +1 at least one starting structure didn't settle, or rearranged the whole cell, and is left out. Where V has a partly filled d or f shell, its levels are less sure, since r²SCAN misplaces such a shell.", "The levels on the other site are only for information, and are from r²SCAN's energies, counted from HSE06's valence-band top. On Ca1 it costs 0.73 eV less in mid-gap, and has (+2/+1) at 1.50 eV; (+1/0) at 3.37 eV, though that isn't settled. On Ca1 the levels aren't settled, since at a charge of +3 a run didn't finish or didn't settle. So a lower state on another site may have been missed."]}, "run_times": {"this_property": ["Our DFT code, r²SCAN single point (28 atoms, 24 k-points): 14 s on 4 vCPUs (AMD EPYC).", "Our DFT code, HSE06 single point with band energies (28 atoms, 18 k-points, bands at 8 k-points): 2.5 min on 16 vCPUs (AMD EPYC).", "Our DFT code, r²SCAN single point with band energies (28 atoms, 64 k-points, bands at 4 k-points): 24 s on 4 vCPUs (AMD EPYC).", "Our DFT code, r²SCAN DFPT Γ-point phonons, permittivity and Born charges with their ground state (28 atoms, 24 k-points, further k-points of its own for the field's response): 63 s on 16 vCPUs (AMD EPYC).", "pydefect, finite-size charge corrections, 67 runs: 2 to 3 s each on 4 vCPUs, summing to 2.6 min.", "Its runs, timed or not, include those on the perfect crystal, and any on an element, but not those behind its hull of competing phases."]}}